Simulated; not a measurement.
{"formula": "C7H13NO2S2", "space_group": "P2_1", "property": "effective masses", "method": {"name": "r²SCAN+rVV10 without spin–orbit coupling or phonons, as the bare bands' conductivity masses, averaged over each edge's carriers at 300 K", "program": "The DFT code and BoltzTraP2 26.3.1"}, "notes": ["A carrier's mass is the harmonic mean over directions.", "The distance to the next band is the least at one k-point, among the states within 0.1 eV of the edge.", "Values are capped at 50 mₑ. A heavier mass is only rough, and the interpolation's noise can make it far too light.", "Coordinates of k are in the reciprocal axes of the conventional cell.", "The remaining notes are on the crystal's structure and ground state.", "In a crystal of molecules, the gap in r²SCAN+rVV10 was typically 35 to 45% narrower than by G₀W₀ in our tests."], "structure": {"cell": {"a": 6.39, "b": 8.511, "c": 8.345, "beta": 104.68}, "sites": [["C", "2a", 0.0216, 0, 0.368], ["C", "2a", 0.1975, 0.5863, 0.0781], ["C", "2a", 0.1827, 0.1074, 0.317], ["C", "2a", 0.2317, 0.958, 0.7036], ["C", "2a", 0.3927, 0.4832, 0.1562], ["C", "2a", 0.4319, 0.3834, 0.0146], ["C", "2a", 0.4396, 0.1783, 0.6329], ["H", "2a", 0.0633, 0.876, 0.3605], ["H", "2a", 0.0611, 0.5095, 0.0242], ["H", "2a", 0.1406, 0.518, 0.7133], ["H", "2a", 0.1493, 0.6618, 0.1677], ["H", "2a", 0.134, 0.2303, 0.3206], ["H", "2a", 0.1898, 0.9099, 0.8124], ["H", "2a", 0.1925, 0.0803, 0.1914], ["H", "2a", 0.2305, 0.6606, 0.9808], ["H", "2a", 0.2865, 0.8619, 0.6364], ["H", "2a", 0.3037, 0.2597, 0.6016], ["H", "2a", 0.3515, 0.4046, 0.2479], ["H", "2a", 0.3453, 0.1877, 0.8969], ["H", "2a", 0.4161, 0.7482, 0.3192], ["O", "2a", 0.3044, 0.2597, 0.9855], ["O", "2a", 0.4403, 0.9192, 0.0657], ["N", "2a", 0.4094, 0.0725, 0.7636], ["S", "2a", -0.0155, 0.0349, 0.5737], ["S", "2a", 0.4602, 0.0886, 0.4386]], "relaxed_in": "r²SCAN+rVV10", "starting_structure": "a measured one from the Crystallography Open Database"}, "values": {"electron_mass_mₑ": 5.9, "electron_masses_by_direction_mₑ": {"along b": 4.0, "along a": 5.1, "normal to the ab plane": 16}, "electron_density_of_states_mass_mₑ": 7.0, "effective_density_of_conduction_states_at_300_K_per_cm3": 4.7e+20, "conduction_bottom_at": "near k = (0.47, 0, −0.2)", "distance_to_the_next_conduction_band_eV": 0.0, "hole_mass_mₑ": 4.2, "hole_masses_by_direction_mₑ": {"along a": 2.7, "along b": 3.0, "normal to the ab plane": "over 50"}, "hole_density_of_states_mass_mₑ": 5.6, "effective_density_of_valence_states_at_300_K_per_cm3": 3.4e+20, "valence_top_at": "Γ", "distance_to_the_next_valence_band_eV": 0.11}, "ground_state": {"method": "r²SCAN+rVV10", "program": "dft", "energy_above_hull_meV_per_atom": 150, "magnetic_order": "none"}, "notes_on_the_results": {"notes": ["Holes, whose edge lies at Γ: 2.72 mₑ along a, 3.00 along b and 54 normal to the ab plane, with a harmonic mean of 4.17. Their density-of-states mass, with all bands and valleys, is 5.63 mₑ. At the edge's own wavevector, the next band lies 0.31 eV lower. Among the states within 0.1 eV of the edge, that vertical distance falls to about 0.11 eV.", "The remaining notes are on the crystal's structure and ground state.", "Its volume ends 5% smaller than in the measured structure from which it began. The calculation leaves out thermal and zero-point expansion."], "on_the_method": {"known_error": "We have no test on crystals of molecules or on bands as narrow as its electrons' and holes', whose masses depend strongly on the functional, and whose real carriers often hop as small polarons."}}, "run_times": {"this_property": ["r²SCAN+rVV10 single point with band energies, 6 runs (50 atoms, 24 k-points): from 9 s (bands at 2 k-points) to 1.9 min (bands at 320 k-points) on 16 vCPUs (AMD EPYC), summing to 6.4 min.", "BoltzTraP2, band interpolation and Boltzmann transport (50 atoms, 6 bands, 480 irreducible k-points): 4 s on 4 vCPUs (AMD EPYC).", "Together these used 1.7 vCPU-hours."]}}